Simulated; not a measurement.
{"material": "amorphous Si₅₈H₄₂ at 1.797 g/cm³", "family": "covalent amorphous films", "design": {"base": "Si", "second": "H", "second_percent": 42, "third": null, "third_percent": 0, "fourth": null, "fourth_percent": 0, "packing": 86}, "nominal_atomic_percent": {"H": 42.0, "Si": 58.0}, "method": "One cell of this glass, which learned potentials quenched from the melt and DFT then relaxed. One cell's values scatter about the glass's. Springs hindered gas molecules from forming while it was hot, and where there is Si they also hinder any O from bonding to C or H. The density is an input. So fast a quench leaves far more dangling bonds than a real film has, and the composition may really crystallise or unmix. VASP then calculated the cells in r²SCAN+rVV10 at one k-point, without spin. A cell counts as relaxed if no force is over 0.15 eV/Å. A learned potential proposes how the ions follow a strain or a field, and directions in which it slides are pinned. That can leave one cell's modulus a fifth too high. The moduli are Voigt's averages, an upper bound. Neighbours are counted within 0.4 Å of the sum of their covalent radii but not across four-membered rings, and their means are over the atoms other than hydrogen. The mean bond length averages each kind of bond's median, and leaves out bonds to hydrogen. The formation energy is from the elements' crystals and molecules, whose runs had their own cutoff and k-meshes, with no correction. The electrons' responses are plain r²SCAN's. The spectrum is of independent electrons on a finer mesh, with the empty bands raised by HSE06's shift. The index is at 633 nm, from ε∞ in a finite field, with that spectrum's dispersion. A defect's absorption can pull a cell's index below √ε∞.", "check_against_measurements": {"summary": "Against measurements on deposited films, at their measured densities, this method's mean error, and its root-mean-square error in a change, were: Young's modulus 15% high and 31% (9 cases, and 4 with no value); index 31% high and 76% (10 cases, and 7 with no value); dielectric constant κ 4% low and 23% (13 cases, and 1 with no value). Over amorphous materials of all sorts, they were 1% high and 2% for 50 bond lengths, and 1% high and 13% for 53 coordination numbers. The index did no better than predicting no change. No formation energy or thermal conductivity was compared.", "properties": {"Young's modulus": {"bar": "missed, with an error in a change of 31%, against a bar of 22% and 143% for predicting no change", "least_change_taken_as_resolved": "37%"}, "dielectric constant κ": {"bar": "missed, with an error in a change of 23%, against a bar of 15% and 40% for predicting no change", "least_change_taken_as_resolved": "27%"}, "mean bond length": {"bar": "missed, with an error in a change of 2.7% among films, against a bar of 2% and 22% for predicting no change", "least_change_taken_as_resolved": "4%"}, "mean coordination number": {"bar": "missed, with an error in a change of 13% (15% among films), against a bar of 10% and 69% for predicting no change", "least_change_taken_as_resolved": "17%"}}, "failed": {"refractive index": "an error in a change of 76%, against a bar of 3.5% and 18% for predicting no change"}}, "atoms_in_the_cell": {"H": 60, "Si": 82}, "density_g_per_cm3": 1.797, "youngs_modulus_gpa": 47.776, "mean_coordination": 4.0, "mean_bond_length_angstrom": 2.339, "formation_energy_ev_per_atom": 0.162, "pressure_gpa": 1.143, "bulk_modulus_gpa": 34.894, "shear_modulus_gpa": 18.783, "failures": [], "structure_from_the_learned_potential": {"cubic_cell_side_angstrom": 12.974, "positions_angstrom": {"H": [[7.157, 11.882, 6.976], [3.564, 7.112, 9.043], [8.436, 12.863, 5.425], [2.329, 9.746, 10.923], [4.361, 9.038, 4.993], [6.98, 4.682, 1.283], [8.315, 10.514, 4.885], [9.061, 10.462, 6.95], [9.097, 8.334, 9.969], [6.541, 10.939, 3.319], [12.504, 9.34, 6.138], [8.541, 6.272, 2.153], [3.269, 11.376, 1.216], [3.589, 8.352, 12.404], [3.844, 5.946, 2.652], [2.876, 7.706, 6.254], [9.903, 5.422, 12.356], [4.981, 11.613, 12.128], [5.941, 8.748, 6.978], [0.297, 3.742, 0.75], [5.258, 12.162, 5.183], [5.644, 7.47, 10.894], [10.619, 7.106, 6.452], [10.767, 12.659, 7.533], [1.479, 1.677, 0.741], [6.209, 4.026, 11.406], [6.997, 8.121, 9.001], [4.152, 4.947, 7.369], [7.01, 8.685, 4.076], [6.477, 0.567, 6.639], [3.268, 5.783, 4.951], [8.474, 8.697, 1.065], [6.126, 8.892, 1.602], [2.253, 3.463, 2.042], [5.749, 2.736, 0.361], [1.59, 4.035, 4.693], [11.621, 1.106, 3.474], [3.911, 1.64, 0.912], [3.941, 0.765, 6.454], [9.698, 8.157, 12.248], [7.067, 5.502, 8.85], [6.557, 0.09, 1.029], [11.933, 12.419, 11.88], [0.448, 7.962, 5.034], [10.193, 7.348, 8.592], [12.384, 7.746, 7.896], [1.716, 8.634, 8.953], [8.552, 7.171, 5.735], [10.662, 10.843, 5.994], [9.239, 4.191, 1.223], [7.191, 5.87, 11.734], [5.561, 3.779, 9.078], [11.201, 10.373, 11.805], [4.521, 0.098, 2.624], [7.443, 2.186, 3.659], [10.786, 7.924, 3.868], [10.405, 8.961, 7.273], [8.214, 3.221, 12.295], [6.929, 11.132, 11.858], [3.99, 9.264, 10.063]], "Si": [[1.905, 8.629, 1.92], [8.609, 8.594, 11.343], [12.738, 7.649, 1.46], [8.349, 2.631, 8.001], [8.807, 1.563, 2.888], [12.301, 1.3, 9.425], [8.002, 0.458, 0.974], [7.616, 9.987, 3.699], [10.182, 5.948, 9.066], [7.966, 10.955, 7.799], [8.247, 4.983, 8.098], [1.421, 4.499, 1.381], [8.373, 10.883, 11.602], [4.173, 5.227, 3.916], [11.465, 12.669, 0.3], [10.148, 3.159, 1.775], [8.158, 1.228, 9.96], [0.428, 6.474, 5.127], [5.879, 1.135, 10.399], [1.708, 1.786, 12.246], [4.105, 2.862, 3.907], [3.07, 9.091, 5.745], [3.602, 7.441, 0.618], [0.152, 5.766, 2.854], [12.19, 4.858, 8.214], [11.566, 4.082, 3.286], [3.949, 12.384, 5.847], [8.878, 12.037, 9.654], [8.768, 1.848, 12.135], [0.479, 1.801, 5.949], [2.818, 2.796, 9.15], [9.122, 9.704, 1.941], [11.054, 12.366, 8.976], [1.568, 0.745, 9.126], [11.128, 8.809, 2.706], [9.659, 0.535, 4.865], [1.209, 6.333, 11.078], [10.045, 4.369, 5.105], [11.332, 11.828, 5.113], [3.331, 10.749, 7.392], [0.201, 11.954, 1.75], [2.08, 7.201, 9.071], [4.599, 12.192, 10.814], [5.423, 2.868, 11.891], [12.437, 7.549, 12.036], [2.814, 4.278, 7.369], [11.398, 5.894, 6.127], [1.654, 9.838, 4.008], [6.288, 2.923, 4.686], [6.471, 5.219, 4.362], [1.975, 10.694, 0.907], [10.946, 1.951, 12.934], [12.499, 10.57, 9.017], [7.115, 5.848, 2.196], [6.437, 2.035, 6.834], [0.417, 12.481, 6.003], [11.864, 9.054, 7.437], [2.335, 12.823, 11.097], [5.895, 7.519, 1.07], [10.849, 5.938, 11.324], [3.619, 1.235, 2.301], [12.647, 4.646, 10.607], [10.008, 2.367, 6.372], [12.414, 9.754, 11.217], [6.75, 7.282, 11.864], [2.662, 5.469, 12.637], [6.464, 9.285, 8.267], [12.729, 2.071, 3.773], [12.392, 10.564, 3.479], [12.606, 2.471, 11.397], [2.11, 12.124, 4.432], [1.19, 5.901, 7.336], [4.646, 10.343, 9.284], [3.207, 3.414, 11.488], [1.421, 0.67, 2.782], [8.209, 5.725, 5.819], [5.05, 2.437, 8.669], [1.495, 10.723, 11.672], [11.99, 2.625, 7.539], [1.309, 11.695, 7.983], [2.383, 3.03, 5.478], [9.383, 11.606, 0.592]]}}, "structure_relaxed_by_dft": {"cubic_cell_side_angstrom": 12.974, "positions_angstrom": {"H": [[7.27, 11.878, 6.909], [3.559, 7.13, 8.972], [8.414, 12.855, 5.273], [2.33, 9.767, 10.865], [4.367, 9.066, 4.987], [6.967, 4.598, 1.303], [8.381, 10.507, 4.929], [9.146, 10.4, 7.005], [9.11, 8.31, 9.996], [6.552, 10.889, 3.385], [12.67, 9.433, 6.154], [8.521, 6.203, 2.225], [3.314, 11.357, 1.199], [3.654, 8.374, 12.382], [3.851, 5.998, 2.679], [2.869, 7.728, 6.282], [9.875, 5.458, 12.306], [4.962, 11.562, 12.163], [5.918, 8.722, 6.999], [0.259, 3.826, 0.692], [5.273, 12.17, 5.205], [5.685, 7.378, 10.929], [10.583, 7.075, 6.374], [10.764, 12.646, 7.514], [1.434, 1.683, 0.733], [6.254, 4.024, 11.444], [7.015, 8.152, 9.045], [4.136, 4.917, 7.335], [7.126, 8.638, 4.076], [6.422, 0.525, 6.813], [3.203, 5.862, 4.965], [8.435, 8.778, 1.051], [6.151, 8.831, 1.644], [2.238, 3.478, 2.009], [5.729, 2.755, 0.431], [1.447, 4.113, 4.771], [11.626, 1.058, 3.377], [3.876, 1.701, 0.904], [3.898, 0.79, 6.442], [9.721, 8.158, 12.294], [7.071, 5.493, 8.853], [6.609, 0.176, 0.997], [11.973, 12.42, 11.85], [0.379, 7.987, 5.005], [10.172, 7.39, 8.523], [12.44, 7.746, 7.842], [1.701, 8.678, 8.926], [8.503, 7.164, 5.735], [10.652, 10.84, 5.96], [9.347, 4.254, 1.123], [7.299, 5.826, 11.791], [5.53, 3.805, 9.182], [11.197, 10.376, 11.871], [4.53, 0.176, 2.649], [7.105, 2.028, 3.894], [10.765, 7.922, 3.832], [10.481, 8.949, 7.132], [8.291, 3.256, 12.255], [6.943, 11.124, 11.858], [4.02, 9.251, 10.076]], "Si": [[1.924, 8.61, 1.9], [8.629, 8.579, 11.378], [12.745, 7.646, 1.434], [8.319, 2.615, 8.007], [8.866, 1.731, 2.864], [12.298, 1.286, 9.407], [8.056, 0.557, 1.002], [7.679, 9.98, 3.737], [10.186, 5.995, 9.03], [8.008, 10.931, 7.779], [8.256, 4.976, 8.102], [1.405, 4.524, 1.36], [8.395, 10.882, 11.619], [4.125, 5.271, 3.956], [11.499, 12.696, 0.27], [10.229, 3.2, 1.691], [8.161, 1.227, 9.975], [0.392, 6.503, 5.114], [5.889, 1.13, 10.483], [1.719, 1.785, 12.252], [3.981, 2.913, 3.945], [3.076, 9.103, 5.749], [3.633, 7.447, 0.591], [0.153, 5.768, 2.86], [12.179, 4.842, 8.178], [11.575, 4.071, 3.282], [3.95, 12.394, 5.85], [8.866, 12.026, 9.657], [8.827, 1.867, 12.127], [0.423, 1.761, 5.928], [2.791, 2.789, 9.182], [9.141, 9.756, 1.924], [11.035, 12.366, 8.964], [1.566, 0.735, 9.133], [11.125, 8.803, 2.669], [9.654, 0.552, 4.765], [1.211, 6.338, 11.035], [9.962, 4.272, 5.051], [11.323, 11.831, 5.081], [3.338, 10.753, 7.406], [0.22, 11.952, 1.734], [2.071, 7.237, 9.029], [4.606, 12.177, 10.85], [5.447, 2.885, 11.95], [12.439, 7.545, 12.009], [2.791, 4.26, 7.389], [11.35, 5.842, 6.076], [1.658, 9.818, 3.993], [6.128, 2.82, 4.786], [6.42, 5.114, 4.419], [2.011, 10.688, 0.894], [11.026, 1.983, 12.899], [12.477, 10.564, 9.03], [7.095, 5.746, 2.244], [6.342, 2.0, 6.944], [0.419, 12.437, 5.99], [11.93, 9.067, 7.386], [2.337, 12.819, 11.113], [5.917, 7.457, 1.113], [10.854, 5.936, 11.29], [3.6, 1.29, 2.301], [12.658, 4.641, 10.558], [9.972, 2.31, 6.362], [12.4, 9.772, 11.239], [6.796, 7.224, 11.911], [2.655, 5.489, 12.62], [6.47, 9.291, 8.268], [12.704, 2.031, 3.741], [12.397, 10.553, 3.463], [12.652, 2.474, 11.345], [2.128, 12.108, 4.421], [1.174, 5.903, 7.314], [4.661, 10.347, 9.3], [3.222, 3.426, 11.515], [1.43, 0.665, 2.787], [8.185, 5.708, 5.81], [5.033, 2.45, 8.783], [1.506, 10.712, 11.665], [11.96, 2.608, 7.529], [1.31, 11.689, 7.994], [2.265, 3.062, 5.491], [9.402, 11.671, 0.593]]}}, "run_times": ["melt and quenches on learned NEPs in LAMMPS, and an anneal on PET-MAD-S 1.6, 6 runs (142 to 143 atoms): 4,147 to 7,491 s each on 4 vCPUs (AMD EPYC, Intel Xeon).", "r²SCAN+rVV10 relaxation in VASP, 5 runs (142 to 143 atoms): 282 to 576 s each on 16 vCPUs (AMD EPYC, Intel Xeon).", "r²SCAN response to a field in VASP, 3 runs (143 atoms): 646 to 776 s each on 16 vCPUs (Intel Xeon).", "r²SCAN+rVV10 force constants in VASP, 3 runs (143 atoms): 450 to 574 s each on 16 vCPUs (AMD EPYC, Intel Xeon).", "r²SCAN+rVV10 elastic constants in VASP, 5 runs (142 to 143 atoms): 632 to 1,344 s each on 16 vCPUs (AMD EPYC, Intel Xeon).", "HSE06 levels in VASP, 3 runs (143 atoms): 69 to 83 s each on 16 vCPUs (AMD EPYC, Intel Xeon).", "r²SCAN optical spectrum in VASP, 3 runs (143 atoms): 225 to 308 s each on 16 vCPUs (AMD EPYC, Intel Xeon)."]}